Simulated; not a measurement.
{"formula": "TiVCo", "space_group": "Cmcm", "property": "orbital make-up of the electronic states", "method": {"name": "r²SCAN, with Löwdin's projections of the states", "program": "our DFT code", "known_error": "In our tests on 61 crystals, our DFT code and VASP agreed within 0.05 eV on a centre and 1 point on a share nine times in ten, but another choice of orbitals often changes a share by 10 to 60% of itself, and typically moves a centre by 0.1 eV, or by 0.3 for an early metal's d and 0.7 for a metal's p."}, "notes": ["Our DFT code projects the states on free atoms' orbitals, made orthogonal by Löwdin's method, and our own script averages over energy, so counts and shares are approximate.", "A shell's centre is the mean energy of the middle 80% of its filled states, over all its element's atoms, and its marks are the means around their 10% and 90% points. Its count includes its share of the bonds, so a formally empty shell has one too.", "Energies are from the Fermi level, and states are counted down to −12 eV, or −17 for Ti 3d and V 3d. A shell may have gaps between its marks, so its centre is a mean and needn't be a level. Weight in a distant band can pull a mark far out, and the centre too.", "Densities of states are of both spins, and are converged to about 5%, except beside narrow peaks and in dips. Those at the Fermi level are averaged over about 0.1 eV, so beside a steep edge they take in its tail.", "The rest of the states lies in shells that aren't named, such as most elements' outer s, or in no orbital, as between the atoms. Most metals' empty p shells aren't projected on, so their neighbours' counts and shares take in part of that weight.", "The remaining notes are on the crystal's structure and ground state.", "r²SCAN puts the magnetic metals Cr, Fe and Co too low in energy beside many of their compounds, so one that has been made can seem unstable, most of all where that element is among its competing phases.", "r²SCAN can give a metal moments that are too large, or that the real one lacks, and can choose the wrong order."], "values": {"filled_shells": {"Ti 3d": {"electrons_per_atom": 3.0, "centre_eV": -2.06, "lower_mark_eV": -4.0, "upper_mark_eV": -0.4}, "V 3d": {"electrons_per_atom": 4.0, "centre_eV": -1.62, "lower_mark_eV": -3.4, "upper_mark_eV": -0.4}, "Co 3d": {"electrons_per_atom": 7.8, "centre_eV": -2.6, "lower_mark_eV": -3.9, "upper_mark_eV": -1.3}}, "states_at_the_fermi_level_per_eV_per_atom": 0.72, "mean_states_per_eV_per_atom_in_ranges_from_the_fermi_level": {"−1.5 to 0 eV": 1.03, "−0.3 to 0 eV": 0.75, "0 to 0.3 eV": 0.62, "0 to 1.5 eV": 1.24}, "shares_at_the_fermi_level_percent": {"V 3d": 36, "Ti 3d": 34, "Co 3d": 13, "the rest": 18}, "states_at_the_fermi_level_per_eV_per_atom_of_its_element": {"Ti 3d": 0.72, "V 3d": 0.77, "Co 3d": 0.27}}, "structure": {"cell": {"a": 2.954, "b": 13.075, "c": 4.135}, "sites": [["Ti", "4c", 0, 0.0817, 0.25], ["V", "4c", 0, 0.757, 0.25], ["Co", "4c", 0, 0.4127, 0.25]], "relaxed_in": "r²SCAN", "starting_structure": "a calculated one from the Alexandria database"}, "ground_state": {"method": "r²SCAN", "program": "our DFT code", "energy_above_hull_meV_per_atom": 43, "magnetic_order": "ferromagnetic"}, "notes_on_the_results": {"notes": ["Within 1.5 eV of the Fermi level the density of states, per eV and atom and averaged over about 0.1 eV, is highest (2.04) at +1.30 eV. Within 1.5 eV of the Fermi level it is lowest (0.57) at +0.25 eV."]}, "run_times": {"this_property": ["Our DFT code, r²SCAN single point with density of states (6 atoms, 1,296 k-points, 8,464-point k-mesh for the density of states, spin-polarised): 72 s on 16 vCPUs (AMD EPYC)."]}}